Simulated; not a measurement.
{"formula": "LiNb13O33", "space_group": "C2/m", "property": "effective masses", "method": {"name": "r²SCAN without spin–orbit coupling or phonons, as the bare bands' conductivity masses, averaged over each edge's carriers at 300 K", "program": "The DFT code and BoltzTraP2 26.3.1", "known_error": "We have no test on bands as narrow as its holes', whose masses depend strongly on the functional, and whose real carriers often hop as small polarons, while in our tests the electrons' masses of 12 semiconductors were 8% off HSE06's."}, "notes": ["A carrier's mass is the harmonic mean over directions.", "The distance to the next band is the least at one k-point, among the states within 0.1 eV of the edge.", "A density-of-states mass gives the effective density of states at 300 K, and can lie under the conductivity mass where a band isn't parabolic.", "Values are capped at 50 mₑ. A heavier mass is only rough, and the interpolation's noise can make it far too light.", "Coordinates of k are in the reciprocal axes of the conventional cell.", "The remaining notes are on the crystal's structure and ground state.", "The gap in r²SCAN is typically 20 to 30% too narrow, by our tests."], "structure": {"cell": {"a": 22.475, "b": 3.811, "c": 15.458, "beta": 91.85}, "sites": [["Li", "2a", 0, 0, 0], ["Nb", "2d", 0, 0.5, 0.5], ["Nb", "4i", 0.2081, 0, 0.1255], ["Nb", "4i", 0.2754, 0, 0.363], ["Nb", "4i", 0.3448, 0, 0.5957], ["Nb", "4i", 0.3644, 0, 0.0314], ["Nb", "4i", 0.4137, 0, 0.8248], ["Nb", "4i", 0.4295, 0, 0.2714], ["O", "2c", 0, 0, 0.5], ["O", "4i", 0.0709, 0, 0.7467], ["O", "4i", 0.1093, 0, 0.1622], ["O", "4i", 0.152, 0, 0.9969], ["O", "4i", 0.1795, 0, 0.3998], ["O", "4i", 0.2326, 0, 0.2355], ["O", "4i", 0.2493, 0, 0.6375], ["O", "4i", 0.2779, 0, 0.0692], ["O", "4i", 0.3048, 0, 0.4738], ["O", "4i", 0.3188, 0, 0.8892], ["O", "4i", 0.3465, 0, 0.3055], ["O", "4i", 0.3717, 0, 0.7136], ["O", "4i", 0.4006, 0, 0.1341], ["O", "4i", 0.4179, 0, 0.5486], ["O", "4i", 0.4335, 0, 0.9564], ["O", "4i", 0.4652, 0, 0.3801], ["O", "4i", 0.4885, 0, 0.7907]], "relaxed_in": "r²SCAN", "starting_structure": "a calculated one from the Materials Project"}, "values": {"electron_mass_mₑ": 1.0, "electron_masses_by_direction_mₑ": {"along b": 0.46, "along c": 1.3, "normal to the bc plane": 47}, "electron_density_of_states_mass_mₑ": 1.6, "effective_density_of_conduction_states_at_300_K_per_cm3": 5e+19, "conduction_bottom_at": "zone-boundary point k = (1, 0, 0)", "distance_to_the_next_conduction_band_eV": 0.08, "hole_mass_mₑ": 7.6, "hole_masses_by_direction_mₑ": {"along b": 2.5, "along c": "over 50", "normal to the bc plane": "over 50"}, "hole_density_of_states_mass_mₑ": 6.6, "effective_density_of_valence_states_at_300_K_per_cm3": 4.2e+20, "valence_top_at": "zone-boundary point k = (0.5, 0.5, 0)", "distance_to_the_next_valence_band_eV": 0.32}, "ground_state": {"method": "r²SCAN", "program": "dft", "energy_above_hull_meV_per_atom": 22, "magnetic_order": "none"}, "notes_on_the_results": {"notes": ["Holes, whose edge lies at the zone-boundary point k = (0.5, 0.5, 0): 2.52 mₑ along b, 5700 along c and over 24000 normal to the bc plane, with a harmonic mean of 7.56. Their density-of-states mass, with all bands and valleys, is 6.59 mₑ. At the edge's own wavevector, the next band lies 0.34 eV lower. Among the states within 0.1 eV of the edge, that vertical distance falls to about 0.32 eV."]}, "run_times": {"this_property": ["r²SCAN single point with band energies, 6 runs (47 atoms, 20 k-points): from 9 s (bands at 1 k-point) to 1.9 min (bands at 320 k-points) on 16 vCPUs (AMD EPYC), summing to 6.9 min.", "BoltzTraP2, band interpolation and Boltzmann transport (47 atoms, 6 bands, 374 irreducible k-points): 5 s on 4 vCPUs (AMD EPYC).", "Together these used 1.8 vCPU-hours."]}}